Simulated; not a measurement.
{"formula": "As2Se3", "space_group": "C2/m", "property": "a dopant's or impurity's charge states, levels and formation energy", "of": {"defect": "Zr on As's site", "site": ["As", "4i", 0.2954, 0, 0.8623]}, "series": ["Guests on As's site in As2Se3 (C2/m)", "Zr on As's site in different crystals"], "results": {"r²SCAN+rVV10": {"method": {"name": "r²SCAN+rVV10 supercell at one k-point, searched from several starting structures in PBEsol, corrected for its size, and set against HSE06's band edges, with the energies of the states that are stable or nearly so from a larger supercell of 100 atoms at four k-points", "program": "VASP 6.6.1 for the supercells and the alignment of the band edges, and our DFT code for the host's permittivities, gap in HSE06 and competing phases, with our own scripts for the search, the relaxations and the size correction", "known_error": "As it's run here, against 33 measured levels of 4d and 5d metals on a site (21 in Si or Ge), this method was 0.18 eV off on average, or 14% of the gap (35% at worst), and mostly too high, where guessing mid-gap is 26% off. Any that it didn't find in the gap (5) count as at its edge. That passed our mark. As it's run here, 16 levels of single donors were 0.12 eV from measured ones on average, or 39% of their mean depth. It gave no value for 4 more, which may be the harder ones. For impurities of all sorts it missed our pass mark in Ge, since it lacked over a fifth of the levels and it often mistook the change from one guest to another: 29 levels were 24% of the gap off on average, and mostly too high. The tests of the method as it's run here weren't blind: the calculation, and our rules for which values count, were refined after results on those cases had been seen, though nothing was fitted to them. With earlier builds and no larger supercell, a blind test missed our pass mark on 20 donors, whose depths were 0.15 eV from measured ones on average (75% of the mean depth). Formation energies were checked only for 8 interstitial 3d metals in Si, and were 0.43 eV (16%) from measured ones on average, and mostly too low.", "formation_energies": "They are VASP's, all lowered by 0.01 eV, which is our DFT code's difference from it on single points at a charge of +1, each with its own elements. That is because VASP's PAW files here are lighter."}, "values": {"host_band_gap_in_HSE06_eV": 1.06, "stable_charges": [1, -1], "transition_levels": [{"charges": "+1/-1", "above_valence_band_eV": 0.8, "below_conduction_band_eV": 0.26}], "formation_energy_with_fermi_level_at_valence_band_top_eV": {"+1": -0.1, "-1": 1.5}, "formation_energy_with_fermi_level_in_mid_gap_eV": 0.44, "growth_for_these_energies": {"favours_the_defect": "most", "chemical_potentials_from_elements_at_0_K_eV": {"Zr": -4.37, "As": 0.0}, "in_equilibrium_with": ["elemental As", "solid ZrSe₃ from the Materials Project"]}}, "bader_charges": {"method": "Bader's partition of r²SCAN+rVV10's density in our DFT code, on VASP's structures and spins, in units of e. They are usually much smaller than formal charges.", "by_the_cell's_charge": {"+1": {"guest": 2.01, "atom_that_it_replaces": 0.66, "nearest_neighbours": [{"element": "Se", "count": 6, "mean_charge": -0.58, "in_the_perfect_crystal": -0.4}]}, "−1": {"guest": 1.95, "atom_that_it_replaces": 0.66, "nearest_neighbours": [{"element": "Se", "count": 6, "mean_charge": -0.63, "in_the_perfect_crystal": -0.4}]}}}, "second_code": {"method": "Our DFT code repeated the stable states in r²SCAN+rVV10 as single points on VASP's structures and spins, with its own PAW files and its own energies of the elements. It then searched each for a lower electronic state, with the spin free and the atoms held. The structures, the band edges, any change in a larger supercell and any hydrogen-like estimate are taken from the first calculation, so those aren't checked.", "levels_above_valence_band": {"(+1/−1)": {"VASP_eV": 0.8, "dft_eV": 0.8, "difference_as_percent_of_the_gap": 0.0}}, "formation_energy_from_the_elements_in_mid_gap": {"VASP_eV": -3.92, "dft_eV": -3.94, "difference_as_percent": -0.4}, "search_by_charge": {"+1": "It found no state more than 0.05 eV lower.", "−1": "It found no state more than 0.05 eV lower."}}}, "HSE06": {"method": {"name": "HSE06 supercell at one k-point, with the atoms relaxed from where r²SCAN+rVV10 left them after a search in PBEsol, and corrected for its size, with r²SCAN+rVV10's changes of energy in a larger supercell of 100 atoms at four k-points", "program": "Our DFT code, after the semilocal runs in VASP 6.6.1, with our own scripts for the search, the relaxations and the size correction", "known_error": "As it's run here, against 33 measured levels of 4d and 5d metals on a site (21 in Si or Ge), this method was 0.12 eV off on average, or 10% of the gap (32% at worst), and mostly too high, where guessing mid-gap is 26% off. Any that it didn't find in the gap (6) count as at its edge. That passed our mark. As it's run here, 19 levels of single donors were 0.10 eV from measured ones on average, or 32% of their mean depth. It gave no value for 1 more, which may be the harder ones. For impurities of all sorts it missed our pass mark in Ge, since it lacked over a fifth of the levels and it often mistook the change from one guest to another: 30 levels were 24% of the gap off on average, and mostly too high. The tests of the method as it's run here weren't blind: the calculation, and our rules for which values count, were refined after results on those cases had been seen, though nothing was fitted to them. With an earlier build of VASP, no larger supercell and the atoms held, a blind test missed our pass mark on 20 donors, whose depths were 0.13 eV from measured ones on average (59% of the mean depth)."}, "values": {"host_band_gap_eV": 1.02, "stable_charges": [1, -1], "transition_levels": [{"charges": "+1/-1", "above_valence_band_eV": 0.82, "below_conduction_band_eV": 0.2}]}}, "DD-RSH-CAM": {"method": {"name": "DD-RSH-CAM supercell at one k-point, with the atoms relaxed from where r²SCAN+rVV10 left them after a search in PBEsol, and corrected for its size, with r²SCAN+rVV10's changes of energy in a larger supercell of 100 atoms at four k-points", "program": "Our DFT code, after the semilocal runs in VASP 6.6.1, with our own scripts for the search, the relaxations and the size correction", "known_error": "As it's run here, against 31 measured levels of 4d and 5d metals on a site (21 in Si or Ge), this method was 0.17 eV off on average, or 13% of the gap (32% at worst), and mostly too high, where guessing mid-gap is 25% off. Any that it didn't find in the gap (6) count as at its edge. That passed our mark. It gave no value for 2 more. As it's run here, 20 levels of single donors were 0.15 eV from measured ones on average, or 50% of their mean depth, and mostly too deep. For impurities of all sorts it missed our pass mark in Ge, since it lacked over a fifth of the levels and it often mistook the change from one guest to another: 30 levels were 23% of the gap off on average, and mostly too high. The tests of the method as it's run here weren't blind: the calculation, and our rules for which values count, were refined after results on those cases had been seen, though nothing was fitted to them. With an earlier build of VASP, no larger supercell and the atoms held, a blind test missed our pass mark on 17 donors, whose depths were 0.19 eV from measured ones on average (79% of the mean depth)."}, "values": {"host_band_gap_eV": 0.94, "stable_charges": [1, -1], "transition_levels": [{"charges": "+1/-1", "above_valence_band_eV": 0.78, "below_conduction_band_eV": 0.15}]}}}, "agreement": "The functionals r²SCAN+rVV10, HSE06 and DD-RSH-CAM agree that this defect can turn positive (a donor level) or negative (an acceptor level), and that it is stable at a charge of +1 and −1. A level counts here however deep it is, and needn't dope the crystal. The one level that can be compared is (+1/−1): r²SCAN+rVV10, HSE06 and DD-RSH-CAM put it 75%, 80% and 83% of the way up their gaps, and differ by 8% of the gap. These results aren't independent: the hybrids start from r²SCAN+rVV10's structures and spins, or from each other's, and try no other charge, and r²SCAN+rVV10 takes HSE06's band edges.", "formation_energy_from_the_elements_in_mid_gap": {"about": "The guest comes from its element at 0 K, and any atom that it replaces returns to its own, so no compound limits their chemical potentials. The Fermi level is in the middle of HSE06's gap, and each method has its own lowest charge there. The elements have r²SCAN's structures and magnetic orders in each method, but for weak moments and moves worth under 0.05 eV, and any change that r²SCAN found in a larger supercell is added in each. Unless it's noted otherwise, the r²SCAN and rev-vdW-DF2 values are VASP's, shifted by our DFT code's difference from it on single points in r²SCAN. The HSE06 value comes from the same code and supercells as its levels, with no dispersion forces. The rev-vdW-DF2 value comes from single points in VASP on r²SCAN's structures and spins, at each charge within 0.5 eV of the lowest in r²SCAN. HSE06's and rev-vdW-DF2's formation energies haven't been checked against measurements. HSE06's value rests on elemental Zr, and a hybrid is poorly suited to a metal with partly filled d bands.", "r²SCAN+rVV10": {"program": "VASP, shifted towards our DFT code", "charge": 1, "energy_eV": -3.94}, "HSE06": {"program": "our DFT code", "charge": 1, "energy_eV": -4.1, "by_charge_with_fermi_level_at_valence_band_top_eV": {"+1": -4.61, "−1": -2.96}}, "rev-vdW-DF2": {"program": "VASP, shifted towards our DFT code", "charge": 1, "energy_eV": -3.36}, "agreement": {"on_the_sign": "they agree", "spread_eV": 0.74, "spread_as_percent_of_the_mean_size": 19}}, "explaining_quantities": {"about": "These are for the first supercell, and the charges that came out stable, except those whose energy is only an estimate. Each functional relaxes from the last one's structure, and stops once it's predicted to gain under 8 meV more (16 in r²SCAN, after its first step), so distances may be a few hundredths of an Å off its own minimum, or still the last one's. One k-point can split bonds that should be equal, by as much as 6% for a soft centre in a narrow gap, and so a splitting of that size doesn't show a real distortion. A guest's move off its site may be false too. Orbitals are Kohn–Sham ones at the supercell's one k-point, which misses the band edges, and count from that functional's own valence-band top with no correction for the cell's charge, so they aren't transition levels. The nearest atoms needn't all be bonded.", "host_band_edges_on_r²SCAN+rVV10's_structure_with_the_mean_potentials_aligned": {"r²SCAN+rVV10": {"valence_band_top_eV": 0.0, "conduction_band_bottom_eV": 0.74}, "HSE06": {"valence_band_top_eV": -0.15, "conduction_band_bottom_eV": 0.91}}, "host_static_permittivity_in_r²SCAN_principal_values": [13.2, 77.5, 100.7], "r²SCAN+rVV10": {"moments_and_shares": "within VASP's atomic spheres", "nearest_atoms_of_the_replaced_atom_Å": {"Se": [2.53, 2.61, 2.61, 2.76, 2.76, 2.83]}, "by_charge": {"+1": {"nearest_atoms_Å": {"Se": [2.63, 2.68, 2.68, 2.73, 2.74, 2.74]}, "guest_off_its_site_Å": 0.1, "largest_move_of_a_host_atom_Å": 0.14, "the_cell's_moment_μB": 0, "highest_filled_orbital": {"eV": -0.18, "percent_on_the_guest": 2}, "lowest_empty_orbital": {"eV": 0.99, "percent_on_the_guest": 3}}, "-1": {"nearest_atoms_Å": {"Se": [2.59, 2.63, 2.69, 2.74, 2.75, 2.79]}, "guest_off_its_site_Å": 0.13, "largest_move_of_a_host_atom_Å": 0.72, "the_cell's_moment_μB": 0, "highest_filled_orbital": {"eV": 0.15, "percent_on_the_guest": 5}, "lowest_empty_orbital": {"eV": 0.97, "percent_on_the_guest": 2}}}}, "HSE06": {"moments_and_shares": "Hirshfeld's and Voronoi's, in our DFT code", "nearest_atoms_of_the_replaced_atom_Å": {"Se": [2.51, 2.6, 2.6, 2.76, 2.76, 2.83]}, "by_charge": {"+1": {"nearest_atoms_Å": {"Se": [2.61, 2.68, 2.68, 2.72, 2.72, 2.72]}, "guest_off_its_site_Å": 0.11, "largest_move_of_a_host_atom_Å": 0.15, "the_cell's_moment_μB": 0, "highest_filled_orbital": {"eV": -0.2, "percent_on_the_guest": 1}, "lowest_empty_orbital": {"eV": 1.36, "percent_on_the_guest": 2}}, "-1": {"nearest_atoms_Å": {"Se": [2.57, 2.62, 2.66, 2.71, 2.73, 2.76]}, "guest_off_its_site_Å": 0.15, "largest_move_of_a_host_atom_Å": 0.75, "the_cell's_moment_μB": 0, "highest_filled_orbital": {"eV": 0.06, "percent_on_the_guest": 3}, "lowest_empty_orbital": {"eV": 1.33, "percent_on_the_guest": 2}}}}, "DD-RSH-CAM": {"moments_and_shares": "Hirshfeld's and Voronoi's, in our DFT code", "nearest_atoms_of_the_replaced_atom_Å": {"Se": [2.52, 2.6, 2.6, 2.76, 2.76, 2.82]}, "by_charge": {"+1": {"nearest_atoms_Å": {"Se": [2.61, 2.68, 2.68, 2.72, 2.73, 2.73]}, "guest_off_its_site_Å": 0.11, "largest_move_of_a_host_atom_Å": 0.16, "the_cell's_moment_μB": 0, "highest_filled_orbital": {"eV": -0.19, "percent_on_the_guest": 1}, "lowest_empty_orbital": {"eV": 1.26, "percent_on_the_guest": 2}}, "-1": {"nearest_atoms_Å": {"Se": [2.58, 2.64, 2.68, 2.73, 2.74, 2.75]}, "guest_off_its_site_Å": 0.14, "largest_move_of_a_host_atom_Å": 0.73, "the_cell's_moment_μB": 0, "highest_filled_orbital": {"eV": 0.09, "percent_on_the_guest": 3}, "lowest_empty_orbital": {"eV": 1.25, "percent_on_the_guest": 2}}}}}, "structure": {"host": {"relaxed_in": "r²SCAN+rVV10", "relaxed_by": "our DFT code", "cell": {"a": 13.681, "b": 3.733, "c": 9.505, "beta": 94.74}, "sites": [["As", "4i", 0.1153, 0, 0.4327], ["As", "4i", 0.2954, 0, 0.8623], ["Se", "4i", 0.131, 0, 0.966], ["Se", "4i", 0.2728, 0, 0.3345], ["Se", "4i", 0.4666, 0, 0.7111]], "starting_structure": "a measured one from the Crystallography Open Database"}, "defect_in_r²SCAN+rVV10": {"supercell_vectors_Å": [[-0.808, 0.0, 9.471], [6.841, -9.333, 0.016], [6.841, 9.333, 0.016]], "the_16_nearest_atoms_from_the_guest_by_charge_Å": {"+1": [["Se", -2.37, 0.0, 1.14], ["Se", 0.89, -1.89, 1.68], ["Se", 0.89, 1.89, 1.67], ["Se", 2.31, 0.0, -1.45], ["Se", -0.89, -1.88, -1.79], ["Se", -0.89, 1.88, -1.79], ["As", -1.45, -1.89, 2.68], ["As", -1.45, 1.89, 2.68], ["As", 1.32, -1.94, -2.78], ["As", 1.32, 1.94, -2.78], ["As", -0.05, -3.83, 0.08], ["As", -0.04, 3.84, 0.08], ["Se", -2.36, -3.72, 1.07], ["Se", -2.36, 3.73, 1.07], ["As", -2.23, 0.0, -4.05], ["Se", 2.38, -3.74, -1.41]], "-1": [["Se", -0.94, -1.8, -1.6], ["Se", -2.28, 0.06, 1.3], ["Se", 1.0, -1.86, 1.67], ["Se", 1.0, 1.92, 1.68], ["Se", -0.79, 1.93, -1.79], ["Se", 2.4, 0.02, -1.42], ["As", -1.34, 1.95, 2.67], ["As", -1.31, -1.86, 2.82], ["As", 0.03, -3.67, 0.03], ["As", 1.45, 1.97, -2.73], ["As", 1.66, -1.89, -2.97], ["As", 0.03, 3.9, 0.18], ["As", -1.92, 0.01, -3.9], ["Se", -2.25, -3.66, 1.18], ["Se", -2.25, 3.69, 1.12], ["Se", 2.49, -3.7, -1.39]]}}}, "notes": {"on all the methods": ["Charges from +1 to −1 were calculated, in a supercell of 50 atoms whose images lie 9.5 Å apart. There, at one mean-value k-point, away from Γ, VASP relaxed 57 defect structures with PBEsol, and then, with r²SCAN+rVV10, the best at each charge that the defect held. A relaxation stops, often at its first step in the second functional, once it is predicted to gain under 4 meV more in the first or 8 meV in the second (16 after its first step), and that gain is counted. One that runs out of steps may have up to 50 meV left. The size correction (after Kumagai and Oba) uses a static permittivity of 13 to 101 by axis. Of the structures in PBEsol, 16 began from random distortions on the reported site, at charges of +1 and −1, and three of these came to no usable end. Where PBEsol left other forms near the best there, the lowest few were relaxed in r²SCAN+rVV10 too. Last, two in PBEsol began from the best structure of a nearby charge. That stage found no clearly lower state that is counted. Since the first supercell's size can decide between close structures, three more of them, at a charge of −1, were relaxed in r²SCAN+rVV10 in a larger one too. For the charge −1 such a structure lies 0.27 eV (25% of HSE06's gap) below the earlier choice there, and 0.03 eV below it in the first supercell. It takes that one's place in both cells. A structure that was replaced didn't go on to the hybrids, in which it could be the lower. Each of two sites of As had its own search through the charges. The numbers here are for the site As2, on which the defect costs least in r²SCAN+rVV10, to within 0.05 eV, at a charge of −1.", "The levels on the other site are only for information, and are from r²SCAN+rVV10's energies in the first supercell, counted from HSE06's valence-band top. On As1 it costs 0.63 eV more in mid-gap, and has (+1/−1) at 0.75 eV.", "Only the nearest neighbours are listed, so longer bonds may be left out.", "An element's sites are numbered in the order in which the structure lists them.", "Every value leaves out spin–orbit coupling, which in r²SCAN+rVV10 hardly changes the host's gap.", "The host was relaxed with its symmetry kept. On a coarser k-mesh that both codes took, VASP's gap with the supercell's PAW files differs from our DFT code's in HSE06 by −0.013 eV (−1.2%), and in DD-RSH-CAM by +0.009 eV (+0.9%).", "DD-RSH-CAM's share of exact exchange comes from the electronic permittivity in r²SCAN, and wasn't made self-consistent. Fitted to the screening in the random-phase approximation on r²SCAN's bands, its inverse range is 1.22 Å⁻¹.", "The search can still miss a lower structure. In 91 settled defects of a random sample, twelve further random starting structures at each charge that they held lowered the least energy at some Fermi level by over 0.1 eV in 11, in r²SCAN's first supercell. The median of those falls was 0.4 eV (17% of the gap), and the largest 1.9 eV. Counting unstable charges too, 27 of 424 states fell by over 0.1 eV. This record's values include no such further random structures.", "To scale any error here, 0.1 eV is 9.4% of this crystal's gap in HSE06. The tests and other runs of ours that the methods' notes cite mostly used earlier builds of the programs."], "on r²SCAN+rVV10": ["Aligned by the mean electrostatic potential, HSE06's valence-band top lies 0.15 eV below r²SCAN+rVV10's, and its conduction-band bottom 0.17 eV above r²SCAN+rVV10's, whose gap is 0.74 eV with the supercell's settings. Unless it is said below, a deep level stays put while those edges move, so its depth changes by that edge's shift.", "With r²SCAN+rVV10, VASP also relaxed the states that are stable or nearly so in a larger supercell, of 100 atoms whose images lie 13.7 Å apart, and corrected them likewise. That changed their energies by +0.19 eV at +1 and +0.11 eV at −1. In that cell they and the perfect crystal were last relaxed with four k-points in place of one, which by itself changed their energies by up to 0.04 eV. The results include those changes, while the structures are the first cell's. Any other charge takes the change of the nearest one that was repeated, or of that one's earlier structure where the larger cell chose another. Counting from the valence-band top, and with the structures that the larger cell chose, the first cell alone gave (+1/−1) at 0.83 eV. A still larger cell might move the formation energy by up to as much again, either way.", "The level (+1/−1) takes more than one electron at once (negative U), and there the charge 0 lies 0.26 eV higher by a hydrogen-like estimate.", "At a charge of +1, it has 6 Se at 2.63 to 2.74 Å, where As had 6 Se at 2.53 to 2.85 Å. At a charge of −1, it has 6 Se at 2.59 to 2.79 Å, where As had 6 Se at 2.53 to 2.85 Å, and one As atom has moved 0.7 Å towards the defect's site.", "Where Zr has a partly filled d or f shell, its levels are less sure, since r²SCAN misplaces such a shell.", "With the Fermi level less than 0.10 eV above the valence-band top its energy is below zero, so it would form until it had pushed the Fermi level back.", "The chemical potentials rest on energies at 0 K in r²SCAN+rVV10, by our DFT code, of the elements, the host and any competing phases, each relaxed within its symmetry and searched for lower magnetic states in small cells. Those phases were picked from lists of known and predicted crystals by earlier calculations and learned potentials' estimates, so one may have been missed. Unmeasured cells that seem to be only the host with a little of the guest weren't counted.", "By these energies, which may misrank them, this crystal lies at least 14 meV per atom above another form of its formula. Competing phases that are at least four fifths that formula were raised by as much for that part of their atoms, or that difference would count many times over."], "on HSE06": ["Our DFT code then relaxed the perfect cell and two of the defect's structures in HSE06, on the same lattice but without dispersion forces. The perfect cell's atoms moved by up to 0.03 Å, which gained 0.09 eV, and the defect's structures were given the same moves beforehand. The valence-band top and the gap of 1.02 eV are HSE06's by our DFT code for the crystal's own cell, whose atoms were relaxed likewise, but on a k-mesh and with its symmetry kept. That narrowed the gap by 0.04 eV.", "At each structure's end our DFT code searched for a lower electronic state, with the net spin free. The atoms were held in that search, so it can miss a state that is lower only once they have moved. For the states that count it found none more than 0.03 eV lower.", "With r²SCAN+rVV10, VASP also relaxed the states that are stable or nearly so in a larger supercell, of 100 atoms whose images lie 13.7 Å apart, and corrected them likewise. That changed their energies by +0.19 eV at +1 and +0.11 eV at −1. In that cell they and the perfect crystal were last relaxed with four k-points in place of one, which by itself changed their energies by up to 0.04 eV. HSE06 wasn't run in that cell, and its energies at those charges are given the same changes. Any other charge takes the change of the nearest one that was repeated, or of that one's earlier structure where the larger cell chose another.", "As the Fermi level rises through the gap, the defect's charge goes from +1 to −1. (+1/−1) lies 0.82 eV above the valence-band top and 0.20 eV below the conduction-band bottom. It takes more than one electron at once (negative U), and there the charge 0 lies 0.20 eV higher by a hydrogen-like estimate.", "Counting from the valence-band top, the study from r²SCAN+rVV10's energies, in HSE06's gap of 1.06 eV on r²SCAN's structure, has (+1/−1) at 0.80 eV.", "At a charge of +1, it has 6 Se at 2.61 to 2.72 Å, where As had 6 Se at 2.51 to 2.85 Å. At a charge of −1, it has 6 Se at 2.57 to 2.76 Å, where As had 6 Se at 2.51 to 2.85 Å, and one As atom has moved 0.8 Å towards the defect's site.", "The defect's own relaxation in HSE06 gained 0.01 eV at +1 and 0.06 eV at −1.", "Where Zr has a partly filled d or f shell, its levels are less sure, since its starting structures and spins come from semilocal functionals, and a hybrid too can misplace such a shell."], "on DD-RSH-CAM": ["Our DFT code then relaxed the perfect cell and two of the defect's structures in DD-RSH-CAM, on the same lattice but without dispersion forces. The perfect cell's atoms moved by up to 0.02 Å, which gained 0.05 eV, and the defect's structures were given the same moves beforehand. The valence-band top and the gap of 0.94 eV are DD-RSH-CAM's by our DFT code for the crystal's own cell, whose atoms were relaxed likewise, but on a k-mesh and with its symmetry kept. That narrowed the gap by 0.02 eV. DD-RSH-CAM's share of exact exchange falls from 100% at short range to 6% at long range, which is the inverse of the crystal's electronic permittivity, and is half way between at 0.4 Å.", "At each structure's end our DFT code searched for a lower electronic state, with the net spin free. The atoms were held in that search, so it can miss a state that is lower only once they have moved. For the states that count it found none more than 0.03 eV lower.", "With r²SCAN+rVV10, VASP also relaxed the states that are stable or nearly so in a larger supercell, of 100 atoms whose images lie 13.7 Å apart, and corrected them likewise. That changed their energies by +0.19 eV at +1 and +0.11 eV at −1. In that cell they and the perfect crystal were last relaxed with four k-points in place of one, which by itself changed their energies by up to 0.04 eV. DD-RSH-CAM wasn't run in that cell, and its energies at those charges are given the same changes. Any other charge takes the change of the nearest one that was repeated, or of that one's earlier structure where the larger cell chose another.", "As the Fermi level rises through the gap, the defect's charge goes from +1 to −1. (+1/−1) lies 0.78 eV above the valence-band top and 0.15 eV below the conduction-band bottom. It takes more than one electron at once (negative U), and there the charge 0 lies 0.15 eV higher by a hydrogen-like estimate.", "Counting from the valence-band top, the study from r²SCAN+rVV10's energies, in HSE06's gap of 1.1 eV, has (+1/−1) at 0.80 eV. That puts (+1/−1) 0.26 eV below HSE06's conduction-band bottom.", "At a charge of +1, it has 6 Se at 2.61 to 2.73 Å, where As had 6 Se at 2.52 to 2.84 Å. At a charge of −1, it has 6 Se at 2.58 to 2.75 Å, where As had 6 Se at 2.52 to 2.84 Å, and one As atom has moved 0.7 Å towards the defect's site.", "The defect's own relaxation in DD-RSH-CAM gained 0.01 eV at +1 and 0.03 eV at −1.", "Where Zr has a partly filled d or f shell, its levels are less sure, since its starting structures and spins come from semilocal functionals, and a hybrid too can misplace such a shell."]}, "run_times": ["HSE06 single point, with a search for lower states, in our DFT code (50 atoms): 231 s on 8 vCPUs (AMD EPYC).", "HSE06 relaxation, with a search for lower states, in our DFT code, 3 runs (50 atoms): 121 to 980 s each on 8 vCPUs (AMD EPYC, Intel Xeon).", "HSE06 band edges of the host in our DFT code (10 atoms): 22 s on 16 vCPUs (AMD EPYC).", "HSE06 relaxation of the host's own cell in our DFT code (10 atoms): 69 s on 8 vCPUs (AMD EPYC).", "HSE06 band edges of the host in our DFT code (10 atoms): 39 s on 8 vCPUs (AMD EPYC).", "DD-RSH-CAM single point, with a search for lower states, in our DFT code (50 atoms): 186 s on 8 vCPUs (AMD EPYC).", "DD-RSH-CAM relaxation, with a search for lower states, in our DFT code, 3 runs (50 atoms): 165 to 469 s each on 8 vCPUs (AMD EPYC, Intel Xeon).", "DD-RSH-CAM band edges of the host in our DFT code (10 atoms): 30 s on 16 vCPUs (AMD EPYC).", "DD-RSH-CAM relaxation of the host's own cell in our DFT code (10 atoms): 66 s on 8 vCPUs (AMD EPYC).", "DD-RSH-CAM band edges of the host in our DFT code (10 atoms): 181 s on 8 vCPUs (Intel Xeon).", "HSE06 single point of a reference in our DFT code, 2 runs (2 atoms): 18 to 28 s each on 8 vCPUs (AMD EPYC).", "r²SCAN+rVV10 single point, with a search for lower states, in our DFT code, 3 runs (50 atoms): 40 to 63 s each on 8 vCPUs (AMD EPYC, Intel Xeon).", "r²SCAN+rVV10 single point of a reference in our DFT code, 2 runs (2 atoms): 7 to 15 s each on 8 vCPUs (Intel Xeon)."]}